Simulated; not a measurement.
{"formula": "Ca4Al5", "space_group": "P6_3/mmc", "property": "plasma frequency and Fermi velocity", "method": {"name": "r²SCAN", "program": "The DFT code and BoltzTraP2 26.3.1", "known_error": "In our tests on 28 metals, its plasma frequencies missed the measured ones by 13% in the median and were mostly too high, most of all in the magnets Fe and FeSn, at 1.7 and 2.6 times the measured."}, "notes": ["BoltzTraP2 interpolated the bands from 280 irreducible k-points. The sums over the Fermi surface are at 300 K, without spin–orbit coupling. The plasma frequency is Drude's, unscreened. All electrons are taken to have one mean free path λ, which isn't calculated. Correlations that make electrons heavier are left out."], "values": {"plasma_frequency_eV": 2.74, "rms_fermi_velocity_1e5_m_per_s": 3.85, "resistivity_times_mean_free_path_1e-16_ohm_m2": 26.7, "lowest_plasma_frequency_eV": 2.71, "highest_plasma_frequency_eV": 2.79, "resistivity_times_mean_free_path_along_best_axis_1e-16_ohm_m2": 25.1, "resistivity_times_mean_free_path_along_worst_axis_1e-16_ohm_m2": 27.7}, "structure": {"cell": {"a": 5.619, "c": 16.602}, "sites": [["Ca", "4e", 0, 0, 0.1437], ["Ca", "4f", "1/3", "2/3", 0.0678], ["Al", "4f", "1/3", "2/3", 0.6199], ["Al", "6h", 0.4959, 0.9918, 0.25]], "relaxed_in": "r²SCAN", "starting_structure": "a calculated one from the Open Quantum Materials Database"}, "ground_state": {"method": "r²SCAN", "program": "dft", "energy_above_hull_meV_per_atom": 0, "magnetic_order": "none"}, "notes_on_the_results": {"notes": ["The plasma frequency is 2.71 eV in the ab plane and 2.79 along c, with a root mean square of 2.74. On their own k-mesh, these sums have 0.49 states per eV and atom at the Fermi level.", "The resistivity times λ is 27.7 × 10⁻¹⁶ Ω m² in the ab plane and 25.1 along c, with a harmonic mean of 26.7."]}, "run_times": {"this_property": ["r²SCAN single point with band energies, 7 runs (18 atoms, 147 k-points): from 8 s (bands at 24 k-points) to 23 s (bands at 320 k-points) on 16 vCPUs (AMD EPYC), summing to 1.9 min.", "BoltzTraP2, band interpolation and Boltzmann transport, 4 runs (18 atoms, 8 bands): from 2 s (24 irreducible k-points) to 3 s (280 irreducible k-points) on 4 vCPUs (Intel Xeon), summing to 10 s.", "Together these used 31 vCPU-minutes."]}}